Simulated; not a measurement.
{"formula": "Ba2Au4Zn3Bi", "space_group": "P-4m2", "property": "Bader charges", "method": {"name": "r²SCAN, with Bader's analysis of the density", "program": "our DFT code", "known_error": "In our tests on over 100 crystals, our DFT code's and VASP's mean charges of an element differed by 0.01 e in the median, and by about 0.3 e at most, in perchlorates, where our DFT code's match a calculation with all the electrons."}, "notes": ["Sites are numbered by element in the order of the structure's list, and are given only where an element's atoms differ by 0.05 e or more.", "A Bader charge is not an oxidation state: in a salt it's usually smaller, and in an alloy it also counts how the atoms share the space.", "Our own script averages the atoms' charges, and gives any maximum of the density on a bond between two like atoms of a non-metal or metalloid to those atoms.", "Electrons between the atoms, as in an electride, count as an atom's unless the density has a maximum there.", "The values leave out spin–orbit coupling."], "structure": {"cell": {"a": 4.735, "c": 10.769}, "sites": [["Ba", "2g", 0, 0.5, 0.2381], ["Au", "1a", 0, 0, 0], ["Au", "1b", 0.5, 0.5, 0], ["Au", "2g", 0, 0.5, 0.6533], ["Zn", "1c", 0.5, 0.5, 0.5], ["Zn", "2g", 0, 0.5, 0.892], ["Bi", "1d", 0, 0, 0.5]], "relaxed_in": "r²SCAN", "starting_structure": "a calculated one from the Alexandria database"}, "values": {"mean_charges_e": {"Ba": 1.35, "Au": -0.89, "Zn": 0.29, "Bi": -0.01}, "charges_of_unlike_sites_e": {"Au1": -0.78, "Au2": -0.79, "Au3": -1.0, "Zn1": 0.19, "Zn2": 0.34}, "mean_basin_volumes_Å3": {"Ba": 26.2, "Au": 27.8, "Zn": 16.5, "Bi": 28.5}}, "ground_state": {"method": "r²SCAN", "program": "our DFT code", "energy_above_hull_meV_per_atom": 100, "magnetic_order": "none"}, "run_times": {"this_property": ["Our DFT code, r²SCAN single point with Bader charges (10 atoms, 384 k-points): 78 s on 4 vCPUs (Intel Xeon)."]}}